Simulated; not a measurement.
{"formula": "Sc4Ag3Au", "space_group": "P4/mmm", "property": "relaxed structure and formation energy", "method": {"name": "r²SCAN", "program": "our DFT code", "known_error": "On alloys and other crystals with few anions or none in our tests, it missed measured formation enthalpies by 0.05 eV per atom and volumes by 1.5% on average. Its competing phases and elements may have used any of our builds. Put on one zero, their energies agreed within 0.13 meV per atom in nine of ten, but about one magnetic run in fifty ended in another state."}, "notes": ["A learned potential took the relaxation's first steps, and DFT finished it. No distortion of lower symmetry was looked for, except any that an order of spins or orbitals brings, so the crystal may be unstable against one.", "The values with spin–orbit coupling rest on a further run, with no atom moved. All the others leave it out. In our tests on six compounds, our DFT code and VASP differed by 0.01 eV per atom on average in the coupling's effect on the formation energy.", "The hull is built from a list of measured and predicted phases of these elements, in the same method. Most of those were relaxed by a learned potential and then loosely by DFT, which in a few left the potential's cell as it was.", "In our tests the cohesive energies of 22 transition metals missed by 0.4 eV per atom on average, and a compound carries its elements' errors in proportion.", "The states at the Fermi level are averaged over about 0.1 eV.", "A label such as Sc1 counts that element's sites, in the structure's order.", "The formation energy is relative to hcp Sc (ferromagnetic in r²SCAN, unlike the real metal; the moments lower that metal by about 40 meV per Sc atom), fcc Ag and fcc Au.", "Our list of phases has no other structure of this formula, so none was compared."], "structure": {"cell": {"a": 3.41, "c": 13.607}, "sites": [["Sc", "2g", 0, 0, 0.1259], ["Sc", "2g", 0, 0, 0.3782], ["Ag", "1c", 0.5, 0.5, 0], ["Ag", "2h", 0.5, 0.5, 0.2507], ["Au", "1d", 0.5, 0.5, 0.5]], "relaxed_in": "r²SCAN", "before_relaxation": {"source": "a calculated one from the Alexandria database", "space_group": "P4/mmm", "cell": {"a": 3.427, "c": 13.688}, "sites": [["Sc", "2g", 0, 0, 0.1259], ["Sc", "2g", 0, 0, 0.378], ["Ag", "1c", 0.5, 0.5, 0], ["Ag", "2h", 0.5, 0.5, 0.2507], ["Au", "1d", 0.5, 0.5, 0.5]]}}, "values": {"formation_energy_eV_per_atom": -0.418, "energy_above_hull_meV_per_atom": 26, "cohesive_energy_eV_per_atom": 3.94, "band_gap_eV": 0.0, "states_at_fermi_level_per_eV_per_atom": 0.66, "unenhanced_sommerfeld_coefficient_mJ_per_K2_per_mol_of_atoms": 1.56, "density_g_per_cm3": 7.35, "volume_Å3_per_atom": 19.78, "magnetic_order": "none", "formation_energy_with_spin_orbit_eV_per_atom": -0.43, "band_gap_with_spin_orbit_eV": 0.0, "states_at_fermi_level_with_spin_orbit_per_eV_per_atom": 0.68, "dimensions_of_bonding": 3, "is_polar": false, "nearest_neighbours_Å": {"Sc–Au": 2.93, "Sc–Ag": 2.95}, "neighbours": {"Sc1": "8 Ag (4 at 2.95 and 4 at 2.96 Å) and 6 Sc (4 at 3.41 and 2 at 3.43 Å)", "Sc2": "4 Au at 2.93 Å, 4 Ag at 2.97 Å and 6 Sc (1 at 3.31, 4 at 3.41 and 1 at 3.43 Å)", "Ag1": "8 Sc at 2.96 Å and 6 Ag at 3.41 Å", "Ag2": "8 Sc (4 at 2.95 and 4 at 2.97 Å), 1 Au at 3.39 Å and 5 Ag at 3.41 Å", "Au": "8 Sc at 2.93 Å, 2 Ag at 3.39 Å and 4 Au at 3.41 Å"}, "lowest_mixture_of_other_formulas": [{"formula": "ScAg2", "space_group": "I4/mmm", "share_of_atoms": 0.375, "formation_energy_eV_per_atom": -0.292, "structure_is_from": "the Materials Project"}, {"formula": "Sc2Au", "space_group": "Pnma", "share_of_atoms": 0.375, "formation_energy_eV_per_atom": -0.715, "structure_is_from": "the Materials Project"}, {"formula": "ScAg", "space_group": "Pm-3m", "share_of_atoms": 0.25, "formation_energy_eV_per_atom": -0.266, "structure_is_from": "the Materials Project"}], "energy_above_that_mixture_meV_per_atom": 26}, "notes_on_the_results": {"notes": ["No lower state came from starting with parallel or opposed spins."]}, "run_times": {"relaxation_and_ground_state": ["The learned potential PET-MAD, first guess at the structure, which DFT may not use (8 atoms): 13 s on 4 vCPUs (Intel Xeon).", "Our DFT code, r²SCAN single point, 11 runs: from 6 s (8 atoms, 64 k-points, spin-polarised) to 26 s (16 atoms, 100 k-points, spin-polarised, light settings) on 4 vCPUs (AMD EPYC), summing to 2.9 min.", "Our DFT code, r²SCAN relaxation (8 atoms, 256 k-points, 4 steps): 18 s on 4 vCPUs (AMD EPYC).", "Our DFT code, r²SCAN single point with band energies (8 atoms, 256 k-points, bands at 162 k-points): 8 s on 16 vCPUs (AMD EPYC).", "Our DFT code, r²SCAN single point with density of states (8 atoms, 144 k-points, 1,152-point k-mesh for the density of states): 19 s on 4 vCPUs (AMD EPYC).", "Our DFT code, r²SCAN+SOC single point with density of states (8 atoms, 144 k-points, 1,152-point k-mesh for the density of states): 21 s on 16 vCPUs (AMD EPYC).", "Together these used 23 vCPU-minutes."]}}